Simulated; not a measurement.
{"formula": "Ag2GaAlO4", "space_group": "I-4", "property": "second-order optical susceptibility", "method": {"name": "r²SCAN perturbation theory to third order, for the electrons at low frequency with the ions held", "program": "The DFT code, with our own scripts for the figures over directions", "known_error": "In our tests on CdTe, ZnGeP₂, GaAs and ZnO, whose gaps in r²SCAN are under 1.5 eV, the largest entries were 1.2, 1.2, 1.35 and 3.2 times those measured with infrared light (ZnO's by Zu et al., arXiv:2304.14532), and a smaller entry was far rougher."}, "notes": ["The response has local fields but no excitons, and keeps r²SCAN's own gap, which is about 0.9 eV on its k-mesh, though a mesh can miss the band edges.", "d is half of χ⁽²⁾, in Voigt's notation with x, y and z along a, b and c. Symmetry, and Kleinman's at low frequency, gives the entries that aren't listed, and all change sign in the inverted crystal.", "A powder's d is Kurtz and Perry's root mean square over orientations, which ignores phase matching. The largest d is a size, without its sign.", "Miller's ratio is the powder's d over the cube of the mean linear susceptibility.", "The remaining notes are on the crystal's structure and ground state.", "r²SCAN puts Cu's and Ag's filled d levels too high, so such a compound's gap is typically 0.8 to 1.5 eV too narrow, and can close."], "structure": {"cell": {"a": 5.042, "c": 8.234}, "sites": [["Ag", "2a", 0, 0, 0], ["Ag", "2c", 0, 0.5, 0.25], ["Ga", "2b", 0, 0, 0.5], ["Al", "2d", 0, 0.5, 0.75], ["O", "8g", 0.1529, 0.2563, 0.6285]], "relaxed_in": "r²SCAN", "starting_structure": "a calculated one from the Alexandria database"}, "values": {"powder_d_pm_per_V": 20.9, "largest_d_with_pump_and_harmonic_polarised_alike_pm_per_V": 28.5, "light_polarised_for_that_d": "at θ = 55° from z and φ = 43° from x", "d_pm_per_V": {"d14": -24.7, "d31": -1.49}, "refractive_indices_for_light_polarised": {"across c": 2.066, "along c": 2.026}, "miller_ratio_pm_per_V": 0.63}, "ground_state": {"method": "r²SCAN", "program": "dft", "energy_above_hull_meV_per_atom": 90, "magnetic_order": "none"}, "run_times": {"this_property": ["r²SCAN DFPT Raman tensors and χ⁽²⁾ with their ground state (8 atoms, 5×5×5 k-mesh, 8×8×8 k-mesh for the density and further k-points of its own for the field's response): 2.5 min on 16 vCPUs (AMD EPYC)."]}}